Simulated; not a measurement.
{"formula": "CuSO4·5H2O", "space_group": "P-1", "property": "lattice thermal conductivity", "of": {"temperature_K": 300}, "method": {"name": "harmonic phonons by finite displacements in r²SCAN+rVV10", "program": "Our DFT code for the forces and phonopy 4.13 for the interpolation, with our own scripts for the force constants and sums", "known_error": "In our tests of r²SCAN, 11 of 136 crystals with a measured structure had an imaginary mode, and in 7 crystals whose lowest mode was at 20i to 73i cm⁻¹, VASP's lay within 9 cm⁻¹ of it."}, "notes": ["Wavevectors q are in the reciprocal axes of the conventional cell.", "The remaining notes are on the crystal's structure and ground state.", "Without a U, the gap in r²SCAN+rVV10 of a compound with moments on an open d shell can be several times too narrow.", "r²SCAN+rVV10 can choose the wrong magnetic order, or give one to a crystal that really has none."], "caution": "Some of these results are doubtful; see the notes after them.", "values": {"conductivity_W_per_m_K": null}, "structure": {"cell": {"a": 5.948, "b": 6.005, "c": 10.464, "alpha": 77.25, "beta": 82.44, "gamma": 72.66}, "sites": [["Cu", "1a", 0, 0, 0], ["Cu", "1g", 0, 0.5, 0.5], ["H", "2i", 0.0791, 0.1905, 0.7055], ["H", "2i", 0.1222, 0.3093, 0.0946], ["H", "2i", 0.1601, 0.6358, 0.8835], ["H", "2i", 0.2237, 0.788, 0.5136], ["H", "2i", 0.2401, 0.6039, 0.6489], ["H", "2i", 0.2988, 0.9026, 0.3063], ["H", "2i", 0.3293, 0.1703, 0.6247], ["H", "2i", 0.333, 0.0975, 0.3737], ["H", "2i", 0.3391, 0.1824, 0.8736], ["H", "2i", 0.4267, 0.8942, 0.8896], ["S", "2i", 0.3812, 0.5109, 0.216], ["O", "2i", 0.0165, 0.7329, 0.9242], ["O", "2i", 0.1572, 0.2052, 0.6173], ["O", "2i", 0.1356, 0.6928, 0.5789], ["O", "2i", 0.2106, 0.7491, 0.1873], ["O", "2i", 0.291, 0.0345, 0.8967], ["O", "2i", 0.3388, 0.3949, 0.3531], ["O", "2i", 0.3662, 0.3616, 0.1237], ["O", "2i", 0.37, 0.9248, 0.3797], ["O", "2i", 0.3747, 0.4585, 0.8008]], "relaxed_in": "r²SCAN+rVV10", "starting_structure": "a measured one from the Crystallography Open Database"}, "ground_state": {"method": "r²SCAN+rVV10", "program": "our DFT code", "energy_above_hull_meV_per_atom": 0, "magnetic_order": "ferromagnetic", "kind_of_order_is_decided_in_this_method": false}, "notes_on_the_results": {"notes": ["No conductivity was calculated, since the Boltzmann equation needs every phonon to be real.", "There are imaginary modes at 8 of the 8 wavevectors that were calculated. The lowest calculated mode is 76i cm⁻¹ at q = (1/2, 1/2, 1/2). It has 98% of its kinetic energy on O. O moves furthest. So the crystal would distort at 0 K, unless zero-point motion prevents it. Heat can make such a structure stable, which harmonic phonons can't show.", "The remaining notes are on the crystal's structure and ground state.", "Its volume ends 5% smaller than in the measured structure from which it began. The calculation leaves out thermal and zero-point expansion.", "Learned potentials relaxed some other structures of this formula and put them higher, and DFT didn't calculate them, so one may still be lower.", "The magnetic order is undecided, since the lowest states are too close to rank with confidence."]}, "run_times": {"this_property": ["Our DFT code, r²SCAN+rVV10 single point, 583 runs (spin-polarised): from 21 s (42 atoms, 96 k-points) to 3.9 min (84 atoms, 48 k-points) on 16 vCPUs, summing to 13 h.", "Our DFT code, PBEsol+U single point, 2 runs (42 atoms, 32 k-points, spin-polarised): 11 to 17 s each on 16 vCPUs (Intel Xeon).", "Our DFT code, PBEsol+U search for the lowest filling of the orbitals (42 atoms, 8 k-points, spin-polarised, light settings): 85 s on 4 vCPUs (Intel Xeon).", "Our DFT code, PBEsol+U relaxation, 2 runs (42 atoms, spin-polarised): 42 s (32 k-points, 9 steps) and 76 s (126 k-points, 2 steps) on 16 vCPUs (Intel Xeon).", "Our DFT code, PBEsol+U single point with band energies, 2 runs (42 atoms, 126 k-points, spin-polarised): 31 s (bands at 81 k-points) and 58 s (bands at 107 k-points) on 16 vCPUs.", "Our DFT code, PBEsol+U DFPT permittivity and Born charges with their ground state (42 atoms, 50 k-points, further k-points of its own for the field's response, spin-polarised): 2.3 min on 16 vCPUs (Intel Xeon).", "phonopy, phonon spectrum and thermal properties from given force constants (42 atoms): 32 s on 4 vCPUs (AMD EPYC).", "phonopy, phonon density of states from given force constants (42 atoms): 10 s on 4 vCPUs (AMD EPYC).", "Together these used 207 vCPU-hours."]}}